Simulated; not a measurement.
{"material": "amorphous Be₀.₈Al₀.₂O₁.₁ on monolayer MoS₂", "family": "amorphous insulators on monolayer channels", "design": {"channel": "MoS2", "host": "Be", "guest": "Al", "share": 0.2, "nitrogen": 0}, "what": "one cell of amorphous Be₀.₈Al₀.₂O₁.₁", "formula": "Al14Be56O77", "method": "Quenched from the melt with the learned potential PET-MAD, which also gave the vibrations, and relaxed with its cell in r²SCAN (our DFT code). The gap with vibrations is from one snapshot, so its difference from the gap at rest is noisy. A gap is at Γ. It passes over one filled level for every 20 anions, and up to as many empty ones that are spread over fewer than ten atoms. The optical permittivity is from r²SCAN in VASP.", "check_against_measurements": {"summary": "This method failed its check, against 20 barriers for holes by photoemission on MoS₂ and WS₂ of one or more layers. A change of insulator was 1.31 eV off (root mean square), where 0.5 was allowed and predicting no change gives 1.28. The values were 1.0 eV off, and the worst, one each of TiO₂ and ZnO, 2.5 eV. Three changes of channel on silica were 0.95 eV off, against 0.57. Six conduction edges by internal photoemission were from 0.4 eV too low to 1.4 eV too high. These figures are from before hydrogen was tethered to the anions in the melt. The channel's gap, which the barrier for electrons subtracts, is unchecked, as are the density, the permittivity and the bonds.", "properties": {}}, "caveats": ["By our own rule, a cell is partly crystallised if its cations' strongest Bragg peak is over half a perfect crystal's. Glassy ones have 0.15 to 0.4 of it, and some lie between.", "The hybrid's gaps of these glasses can miss those of real films by about 2 eV either way. Silica's is 9.9 eV against a measured 8.9 (Afanas'ev and Stesmans, 2000)."], "quench_ps": 15.3, "partly_crystallised": false, "density_g_cm3": 2.541, "optical_permittivity_zz": 2.655, "gap_ev": {"r2scan": 5.198, "hse06": 6.328, "dielectric_dependent_pbe0": 8.335, "dielectric_dependent_pbe0_with_vibrations": 7.912}, "cations": {"Al": {"anions_around": 4.357, "median_bond_angstrom": 1.791}, "Be": {"anions_around": 3.446, "median_bond_angstrom": 1.588}}, "largest_force_left_ev_angstrom": 0.052, "structure_from_learned_potential": {"lattice_angstrom": [[11.135, 0.0, 0.0], [0.0, 11.135, 0.0], [0.0, 0.0, 11.135]], "sites_fractional": [["Be", 0.4655, 0.6625, 0.9294], ["Be", 0.8354, 0.5267, 0.8439], ["O", 0.6572, 0.9144, 0.0117], ["O", 0.8077, 0.709, 0.0781], ["O", 0.3999, 0.692, 0.0545], ["O", 0.8637, 0.9804, 0.9632], ["O", 0.1243, 0.5451, 0.6844], ["O", 0.59, 0.3143, 0.5507], ["Be", 0.8224, 0.382, 0.0398], ["O", 0.6039, 0.4174, 0.3338], ["O", 0.0875, 0.9512, 0.7792], ["Be", 0.417, 0.3338, 0.0994], ["O", 0.1666, 0.4856, 0.0244], ["Be", 0.1601, 0.0424, 0.8553], ["O", 0.2953, 0.0878, 0.8567], ["O", 0.8805, 0.1256, 0.1715], ["O", 0.1108, 0.1205, 0.1672], ["Be", 0.7647, 0.0625, 0.2424], ["Be", 0.7213, 0.0324, 0.9274], ["Al", 0.2263, 0.3657, 0.9413], ["Be", 0.1034, 0.8253, 0.0947], ["O", 0.5889, 0.5961, 0.7007], ["Be", 0.6476, 0.6681, 0.5873], ["O", 0.9772, 0.7808, 0.6251], ["Al", 0.476, 0.5955, 0.1599], ["O", 0.7181, 0.6038, 0.8777], ["O", 0.7288, 0.7697, 0.6821], ["O", 0.5445, 0.7612, 0.8661], ["Be", 0.0326, 0.4449, 0.9686], ["Be", 0.5964, 0.8815, 0.8885], ["Be", 0.1249, 0.0377, 0.4456], ["Al", 0.4724, 0.8209, 0.3396], ["Be", 0.2716, 0.8886, 0.6256], ["O", 0.7092, 0.193, 0.6922], ["Be", 0.7474, 0.6403, 0.2002], ["Be", 0.3822, 0.0761, 0.7441], ["O", 0.4915, 0.1584, 0.7242], ["O", 0.7615, 0.0762, 0.3916], ["O", 0.2545, 0.5013, 0.3873], ["O", 0.9771, 0.5551, 0.8886], ["Be", 0.7907, 0.5957, 0.3928], ["Al", 0.8157, 0.8674, 0.0764], ["O", 0.9114, 0.1672, 0.563], ["O", 0.5992, 0.3698, 0.792], ["Al", 0.9819, 0.0599, 0.0682], ["O", 0.3793, 0.9662, 0.6584], ["Be", 0.9797, 0.1661, 0.2614], ["Be", 0.2116, 0.2223, 0.166], ["Al", 0.5647, 0.974, 0.1245], ["Be", 0.7253, 0.2872, 0.5849], ["O", 0.2843, 0.3928, 0.6014], ["Be", 0.8727, 0.7273, 0.7091], ["O", 0.8973, 0.2008, 0.8014], ["O", 0.9288, 0.8353, 0.3725], ["Be", 0.0941, 0.8572, 0.6623], ["Al", 0.1237, 0.2957, 0.3953], ["O", 0.4627, 0.6656, 0.3046], ["Be", 0.7045, 0.4235, 0.24], ["Al", 0.619, 0.2317, 0.079], ["Be", 0.4858, 0.6266, 0.4347], ["O", 0.2037, 0.3244, 0.2558], ["Be", 0.3601, 0.1432, 0.9701], ["O", 0.8274, 0.3766, 0.5768], ["Be", 0.3272, 0.454, 0.7177], ["Be", 0.2086, 0.8449, 0.4321], ["O", 0.065, 0.1061, 0.9395], ["Be", 0.4679, 0.6093, 0.6266], ["O", 0.9131, 0.5936, 0.4672], ["O", 0.46, 0.8736, 0.1873], ["Be", 0.1576, 0.5954, 0.3574], ["O", 0.5007, 0.3066, 0.9928], ["O", 0.5234, 0.719, 0.5299], ["O", 0.4676, 0.5108, 0.5051], ["Be", 0.3604, 0.8145, 0.1055], ["Be", 0.4859, 0.3557, 0.2961], ["Be", 0.6051, 0.5144, 0.8169], ["Be", 0.8837, 0.0971, 0.4497], ["Al", 0.4661, 0.9666, 0.5225], ["O", 0.1954, 0.1608, 0.4385], ["O", 0.082, 0.3346, 0.8856], ["Be", 0.1157, 0.585, 0.1039], ["Be", 0.8037, 0.8244, 0.3153], ["O", 0.9181, 0.7748, 0.8477], ["Be", 0.4321, 0.1372, 0.1801], ["O", 0.8458, 0.9838, 0.7036], ["Be", 0.0066, 0.9299, 0.3061], ["Be", 0.6466, 0.6974, 0.7835], ["Be", 0.6092, 0.0804, 0.7062], ["Be", 0.3307, 0.1668, 0.3948], ["O", 0.808, 0.3978, 0.903], ["O", 0.1421, 0.7142, 0.4257], ["Be", 0.0124, 0.2185, 0.8708], ["O", 0.7024, 0.5563, 0.5051], ["O", 0.9483, 0.4154, 0.0821], ["Be", 0.0054, 0.5575, 0.7481], ["Be", 0.5612, 0.2756, 0.6965], ["Al", 0.9903, 0.7298, 0.4762], ["Be", 0.4861, 0.243, 0.4862], ["O", 0.3233, 0.1084, 0.254], ["O", 0.7665, 0.9164, 0.2176], ["O", 0.3966, 0.4555, 0.1844], ["Be", 0.1527, 0.4324, 0.6048], ["O", 0.7207, 0.3454, 0.1269], ["Be", 0.5997, 0.4522, 0.4753], ["Be", 0.9821, 0.6874, 0.937], ["O", 0.6481, 0.9805, 0.8079], ["O", 0.0745, 0.7046, 0.0417], ["Al", 0.7491, 0.2692, 0.8349], ["O", 0.5007, 0.5326, 0.9126], ["Be", 0.8591, 0.1248, 0.6873], ["O", 0.9924, 0.0646, 0.3698], ["O", 0.0639, 0.3607, 0.5282], ["O", 0.8149, 0.5093, 0.2669], ["Be", 0.2289, 0.6459, 0.6875], ["Be", 0.7199, 0.9171, 0.6845], ["O", 0.6975, 0.1689, 0.9493], ["O", 0.3537, 0.8673, 0.4373], ["O", 0.7379, 0.707, 0.3215], ["O", 0.2135, 0.779, 0.684], ["O", 0.4903, 0.258, 0.1969], ["Be", 0.9408, 0.303, 0.5573], ["O", 0.1512, 0.9295, 0.3291], ["Be", 0.7063, 0.635, 0.0121], ["O", 0.4414, 0.116, 0.4705], ["O", 0.2889, 0.2547, 0.0472], ["Be", 0.2809, 0.4357, 0.2678], ["Be", 0.8346, 0.5196, 0.5698], ["O", 0.9837, 0.3019, 0.3121], ["O", 0.447, 0.0705, 0.0559], ["O", 0.235, 0.8798, 0.1071], ["Be", 0.3472, 0.434, 0.4813], ["O", 0.0807, 0.556, 0.2411], ["O", 0.353, 0.59, 0.7019], ["O", 0.998, 0.91, 0.1381], ["O", 0.6263, 0.9924, 0.5907], ["O", 0.3401, 0.383, 0.8364], ["O", 0.1561, 0.9334, 0.5455], ["O", 0.3972, 0.3146, 0.4022], ["Al", 0.2158, 0.0021, 0.2092], ["O", 0.641, 0.0994, 0.1772], ["Be", 0.4778, 0.3942, 0.8881], ["Al", 0.9613, 0.4447, 0.2363], ["Al", 0.9366, 0.9308, 0.8209], ["O", 0.6311, 0.5923, 0.1242], ["Be", 0.665, 0.0043, 0.4536], ["O", 0.873, 0.5729, 0.7026], ["O", 0.5711, 0.9268, 0.3935]]}, "structure_after_r2scan": {"lattice_angstrom": [[11.116, -0.046, 0.009], [-0.046, 11.127, 0.051], [0.009, 0.051, 11.17]], "sites_fractional": [["Be", 0.4647, 0.6614, 0.9303], ["Be", 0.8345, 0.5268, 0.8449], ["O", 0.6559, 0.9151, 0.0098], ["O", 0.8101, 0.7093, 0.0769], ["O", 0.398, 0.6906, 0.0545], ["O", 0.8596, 0.9856, 0.9578], ["O", 0.1241, 0.5433, 0.6848], ["O", 0.5875, 0.3158, 0.5541], ["Be", 0.8228, 0.3807, 0.0402], ["O", 0.6059, 0.4147, 0.3356], ["O", 0.0846, 0.9529, 0.779], ["Be", 0.4176, 0.3354, 0.1016], ["O", 0.168, 0.4849, 0.0225], ["Be", 0.1584, 0.0435, 0.8541], ["O", 0.2946, 0.0853, 0.8558], ["O", 0.8843, 0.1251, 0.1706], ["O", 0.113, 0.1184, 0.1669], ["Be", 0.7658, 0.0613, 0.2391], ["Be", 0.7201, 0.0329, 0.9264], ["Al", 0.2265, 0.3677, 0.9375], ["Be", 0.1043, 0.8255, 0.0862], ["O", 0.5895, 0.5949, 0.7018], ["Be", 0.648, 0.6686, 0.5886], ["O", 0.9769, 0.7791, 0.6262], ["Al", 0.4765, 0.5976, 0.162], ["O", 0.7186, 0.6043, 0.8786], ["O", 0.7289, 0.77, 0.6827], ["O", 0.5442, 0.7603, 0.8656], ["Be", 0.033, 0.4459, 0.9676], ["Be", 0.5959, 0.8811, 0.8881], ["Be", 0.1283, 0.0412, 0.4518], ["Al", 0.4693, 0.8256, 0.3332], ["Be", 0.269, 0.8886, 0.6319], ["O", 0.7086, 0.1933, 0.6925], ["Be", 0.7488, 0.6414, 0.1982], ["Be", 0.3826, 0.0722, 0.7446], ["O", 0.4903, 0.1573, 0.7247], ["O", 0.7614, 0.0772, 0.3886], ["O", 0.2508, 0.495, 0.3875], ["O", 0.9768, 0.5558, 0.8882], ["Be", 0.7916, 0.5949, 0.3916], ["Al", 0.8267, 0.868, 0.0753], ["O", 0.9084, 0.1695, 0.5622], ["O", 0.5998, 0.3692, 0.7936], ["Al", 0.9832, 0.0611, 0.0647], ["O", 0.3806, 0.9616, 0.66], ["Be", 0.9809, 0.166, 0.2619], ["Be", 0.1995, 0.2306, 0.1542], ["Al", 0.5622, 0.976, 0.1181], ["Be", 0.723, 0.2888, 0.5861], ["O", 0.2851, 0.3929, 0.6021], ["Be", 0.8718, 0.7276, 0.711], ["O", 0.897, 0.2036, 0.799], ["O", 0.9267, 0.8359, 0.3803], ["Be", 0.0915, 0.8563, 0.6652], ["Al", 0.1283, 0.2979, 0.3951], ["O", 0.463, 0.6687, 0.306], ["Be", 0.7068, 0.4202, 0.2419], ["Al", 0.6184, 0.2318, 0.079], ["Be", 0.4853, 0.6319, 0.4372], ["O", 0.2067, 0.3212, 0.2529], ["Be", 0.356, 0.1421, 0.9694], ["O", 0.8264, 0.3778, 0.5759], ["Be", 0.3286, 0.4547, 0.7167], ["Be", 0.209, 0.844, 0.4329], ["O", 0.066, 0.1108, 0.9374], ["Be", 0.4684, 0.6123, 0.6287], ["O", 0.9138, 0.5912, 0.4667], ["O", 0.4603, 0.8727, 0.1816], ["Be", 0.1572, 0.5936, 0.3579], ["O", 0.5014, 0.3097, 0.9957], ["O", 0.5228, 0.721, 0.535], ["O", 0.4672, 0.5127, 0.5034], ["Be", 0.3588, 0.8139, 0.1023], ["Be", 0.4888, 0.3502, 0.3003], ["Be", 0.605, 0.5141, 0.8183], ["Be", 0.881, 0.0998, 0.4504], ["Al", 0.4668, 0.9611, 0.523], ["O", 0.1982, 0.1623, 0.4404], ["O", 0.0817, 0.3382, 0.8824], ["Be", 0.1196, 0.5846, 0.1018], ["Be", 0.8049, 0.8251, 0.3144], ["O", 0.9174, 0.776, 0.8486], ["Be", 0.4305, 0.135, 0.183], ["O", 0.845, 0.9848, 0.7019], ["Be", 0.0065, 0.9344, 0.3292], ["Be", 0.646, 0.6972, 0.7843], ["Be", 0.6083, 0.0802, 0.7047], ["Be", 0.3338, 0.1595, 0.3957], ["O", 0.808, 0.3975, 0.9039], ["O", 0.1422, 0.7122, 0.4271], ["Be", 0.0124, 0.2215, 0.8671], ["O", 0.7019, 0.5588, 0.5054], ["O", 0.9494, 0.4151, 0.082], ["Be", 0.0048, 0.5558, 0.7481], ["Be", 0.5595, 0.2758, 0.6993], ["Al", 0.9907, 0.7269, 0.4791], ["Be", 0.4843, 0.2414, 0.4916], ["O", 0.3325, 0.0929, 0.2642], ["O", 0.7742, 0.9165, 0.2152], ["O", 0.396, 0.4573, 0.1839], ["Be", 0.1532, 0.4315, 0.6052], ["O", 0.7216, 0.3441, 0.1285], ["Be", 0.5986, 0.4537, 0.4755], ["Be", 0.9829, 0.6875, 0.9365], ["O", 0.6465, 0.9804, 0.8061], ["O", 0.0784, 0.7022, 0.038], ["Al", 0.7485, 0.2696, 0.8349], ["O", 0.5002, 0.5323, 0.9126], ["Be", 0.8568, 0.1265, 0.6868], ["O", 0.9932, 0.0674, 0.3753], ["O", 0.0652, 0.3596, 0.5279], ["O", 0.8161, 0.508, 0.2669], ["Be", 0.2277, 0.6456, 0.6909], ["Be", 0.7191, 0.9177, 0.6836], ["O", 0.6955, 0.1693, 0.949], ["O", 0.3527, 0.866, 0.4342], ["O", 0.741, 0.7061, 0.3193], ["O", 0.2102, 0.7788, 0.6895], ["O", 0.4881, 0.2569, 0.1986], ["Be", 0.94, 0.3048, 0.5559], ["O", 0.1477, 0.929, 0.3308], ["Be", 0.7065, 0.6379, 0.0119], ["O", 0.443, 0.1133, 0.4759], ["O", 0.2859, 0.255, 0.0434], ["Be", 0.2818, 0.4345, 0.2664], ["Be", 0.8337, 0.5205, 0.57], ["O", 0.9872, 0.3018, 0.3115], ["O", 0.4441, 0.0734, 0.0559], ["O", 0.2348, 0.8799, 0.1082], ["Be", 0.3481, 0.4333, 0.4814], ["O", 0.0835, 0.5555, 0.2394], ["O", 0.3525, 0.5914, 0.7015], ["O", 0.9954, 0.9061, 0.1144], ["O", 0.6266, 0.9922, 0.5893], ["O", 0.3418, 0.3825, 0.8345], ["O", 0.1572, 0.9335, 0.5474], ["O", 0.3984, 0.3126, 0.4046], ["Al", 0.2171, 0.0007, 0.2114], ["O", 0.6408, 0.0978, 0.1753], ["Be", 0.4778, 0.3943, 0.8899], ["Al", 0.9622, 0.4447, 0.2356], ["Al", 0.9333, 0.9327, 0.8208], ["O", 0.6307, 0.5956, 0.1242], ["Be", 0.6635, 0.0061, 0.4512], ["O", 0.872, 0.5725, 0.7033], ["O", 0.5708, 0.9256, 0.3925]]}, "run_times": ["r²SCAN and HSE06 on the channel in our DFT code, 2 runs (3 to 12 atoms): 8 to 30 s each on 16 vCPUs (AMD EPYC, Intel Xeon).", "melt, quench and vibrations of the glass with PET-MAD, 6 runs (147 atoms): 2,526 to 6,368 s each on 4 vCPUs (AMD EPYC).", "r²SCAN relaxation of the glass in our DFT code, 6 runs (147 atoms): 114 to 233 s each on 16 vCPUs (AMD EPYC).", "levels of the glass in our DFT code, once with HSE06 and twice with dielectric-dependent PBE0, 6 runs (147 atoms): 139 to 283 s each on 16 vCPUs (AMD EPYC, Intel Xeon).", "melt and quench of the film with PET-MAD, 16 runs (180 atoms): 2,249 to 5,730 s each on 4 vCPUs (AMD EPYC, Intel Xeon).", "relaxation of the sheet on the film with PET-MAD and D3, 16 runs (216 atoms): 363 to 1,248 s each on 4 vCPUs (AMD EPYC).", "r²SCAN+rVV10 relaxation of the stack in our DFT code, 16 runs (216 atoms): 49 to 238 s each on 16 vCPUs (AMD EPYC, Intel Xeon)."]}